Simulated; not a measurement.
{"film": "amorphous In–Ga–Zn oxide (In:Ga:Zn = 2:1:2)", "defect": "an oxygen vacancy", "method": "Plane-wave PAW DFT in VASP 6.6.1, with the potentials In_d, Ga_d_GW, Zn, O and H, at 450 eV, in a periodic amorphous cell of about 72 metal atoms, made self-consistent at the one k-point (¼, ¼, ¼). Each run begins with a rough one in PBEsol, which in a charged cell gives a BRMIX warning, as it starts from neutral atoms. Every run is a single point at a structure that r²SCAN relaxed in our DFT code, in a cell that a learned potential had quenched. A defect's structure is a minimum from a search about one site. It needn't be the lowest there, nor its charge the stable one. The cell has one defect for about 100 O, and a uniform background cancels any charge. Its O are matched to the perfect film's by the least movement, which also names any vacant site, and a distance from the defect is from the nearest of that site and its H. r²SCAN and LAK are meta-GGAs, and HSE06 is a screened hybrid. A hyperfine coupling, as ESR or ENDOR sees it, is between the cell's one unpaired electron and a nucleus, with the atoms at rest, scalar relativity and no spin–orbit coupling. It has an isotropic (Fermi contact) part and a dipolar one, and its principal values include both. The core's polarisation is included for O, and left out for the metals. The nuclear g-factors are 5.586 for ¹H, −0.758 for ¹⁷O, 1.231 for ¹¹⁵In, 1.344 for ⁶⁹Ga and 0.350 for ⁶⁷Zn, from PySCF's table. An atom's spin is that within its own sphere, so the atoms' spins add up to less than one, and H's small sphere holds only about 37% of a neutral H atom's. The spread is the share of the atoms over which the spin lies, by the participation ratio of their spins' sizes. The pattern's standard deviation is that in field of all the ESR lines together, resolved splittings included, from the couplings of all the cell's In, Ga and H, taken as those isotopes, over all directions, at a g of 2 and in a much greater field. It isn't one line's width, and where one nucleus gives most of it, ESR may see separate lines. In, Ga and Zn count as bonded to O within 2.65, 2.35 and 2.5 Å, and to H within 2.45, 2.2 and 2.25, and H to O within 1.3.", "film's_making": "The film is modelled by 7 cubic, periodic and stoichiometric cells of 161 atoms, with no surface and no hydrogen of their own. A learned potential cooled each from a melt, at 10 K/ps from 1,900 to 700 K, at no pressure. 1 more of this film's cells was dropped for beginning to crystallise. r²SCAN relaxed the cells to zero pressure, though a cube keeps a shear stress of about 1 GPa, and aged them: it put a vacancy (neutral, and +2) or a proton at each O, or a hydride beside each metal atom, relaxed, undid that and relaxed again, and kept any form that was over 0.04 eV lower with no O–O or metal–metal bond. A wider search can still find lower ones. A sputtered or ALD film isn't made so, and its structure may differ.", "known_errors": "Such a form is almost never the stable one, and many sites have none. Of about 2,100, 99% lay over the mean of the two neighbouring charges in HSE06, and a neutral H atom by 1.7 to 3.2 eV. In eight small radicals in r²SCAN, each element's largest principal values were on average within 3% of those of PySCF with all electrons. In another, whose spin lies in a p orbital of O, r²SCAN's isotropic part there was 50% too large, and HSE06's 4%. At a Zn with spin in its d shell, the core's term that is left out can exceed the isotropic coupling. In six defects' cells in r²SCAN, four k-points moved the largest isotropic coupling by at most 3%, though in three the gap closed, so a larger cell, which wasn't tried, might not hold the electron so. LAK's and HSE06's values are at r²SCAN's structure, and would differ at their own. No second code has repeated a film.", "lab_check": "Against the largest principal values at ten nuclei, of interstitial Zn in ZnSe, H in CaF₂, muonium in MgO and the radicals ZnH, GaO and InO, HSE06's median miss was 5%, with eight within 30%, which passes our bars of 15% and three quarters. r²SCAN's was 5%, and LAK's 6%. But the only Ga and In among them, in GaO and InO, were 46 and 68% too small in HSE06, 30 and 44% in r²SCAN, and 10 and 12% in LAK. We found no measured coupling of a vacancy, or in a film.", "series": "Hyperfine couplings: oxygen vacancies in amorphous In–Ga–Zn oxide (In:Ga:Zn = 2:1:2)", "cell": {"name": "cell 7, site 71", "atoms_with_no_defect": "In28 Ga14 Zn28 O91", "side_Å": 12.69, "film's_density_g/cm³": 6.03}, "charge": "+1", "metals_about_the_vacant_site_in_the_perfect_film": "In2Ga", "atoms_within_4_Å_of_the_defect_or_described_below,_by_their_numbers_in_this_cell,_xyz_in_Å": "the vacant site: 0.00 0.00 0.00; In 26: -0.28 1.68 -0.03; O 86: -1.67 0.27 -1.21; In 6: 1.25 -1.02 1.38; Ga 37: -1.89 -0.98 0.16; O 96: -0.64 -2.02 1.09; O 152: 1.72 -2.37 -0.53; O 132: 1.32 2.40 -1.26; O 87: -2.55 -0.12 1.71; Ga 38: 1.17 -1.81 -2.33; O 103: 0.83 2.68 1.51; O 143: 0.44 -0.17 -3.27; Zn 50: -1.37 -0.86 -2.95; O 149: 0.46 -0.41 3.32; O 134: -0.55 -2.46 -2.27; O 109: -2.12 2.65 0.30; O 76: 3.20 -0.49 1.08; Zn 49: 2.42 1.18 -2.39; O 80: 2.79 -0.69 -2.17; In 25: -1.52 -1.37 3.12; O 110: -2.94 -2.28 -0.60; Zn 67: -2.61 2.05 2.11; In 19: -3.20 1.92 -1.35; In 10: 0.39 4.81 2.18; In 17: 0.95 -4.02 0.68", "about_this_form": ["In r²SCAN this form's highest filled level lies over the conduction edge or within 0.6 eV of it, so in a larger cell the band may take its electrons."], "electrons": "one more than O²⁻, OH⁻, H⁻ and H₂ need", "spin's_spread": {"r²SCAN": 0.065, "LAK": 0.06, "HSE06": 0.052}, "atom_with_the_most_spin_in_its_sphere": {"r²SCAN": "In 26", "LAK": "In 26", "HSE06": "In 26"}, "nuclei,_which_are_any_H_and_the_atoms_with_the_most_spin_or_contact_density": [{"nucleus": "¹¹⁵In of atom 26", "neighbours": "O at 2.11, 2.14, 2.15 and 2.30 Å; nearest metal Ga at 2.97 Å", "from_the_defect_Å": 1.7, "in_the_perfect_film": "O at 2.04, 2.05, 2.10 and 2.15 Å; nearest metal Ga at 2.92 Å", "moved_from_there_Å": 0.38, "spin_in_s,_p_and_d": {"r²SCAN": "0.080 0.057 0.009", "LAK": "0.085 0.064 0.007", "HSE06": "0.095 0.058 0.010"}, "isotropic_coupling_MHz": {"r²SCAN": 2494, "LAK": 2489, "HSE06": 2674}, "principal_values_MHz": {"r²SCAN": [2427, 2434, 2622], "LAK": [2414, 2422, 2632], "HSE06": [2601, 2608, 2814]}}, {"nucleus": "¹¹⁵In of atom 6", "neighbours": "O at 2.05, 2.16, 2.16, 2.18 and 2.39 Å; nearest metal Zn at 3.05 Å", "from_the_defect_Å": 2.12, "in_the_perfect_film": "O at 2.06, 2.11, 2.19, 2.19, 2.21 and 2.44 Å; nearest metal Zn at 3.01 Å", "moved_from_there_Å": 0.09, "spin_in_s,_p_and_d": {"r²SCAN": "0.027 0.028 0.012", "LAK": "0.027 0.031 0.012", "HSE06": "0.030 0.029 0.012"}, "isotropic_coupling_MHz": {"r²SCAN": 788, "LAK": 748, "HSE06": 823}, "principal_values_MHz": {"r²SCAN": [747, 753, 864], "LAK": [703, 708, 833], "HSE06": [779, 784, 905]}}, {"nucleus": "¹⁷O of atom 103", "neighbours_(and_how_many_O_each_metal_has)": "Ga at 2.00 Å (5 O), In at 2.15 Å (4 O), In at 2.28 Å (6 O), In at 2.41 Å (6 O)", "from_the_defect_Å": 3.18, "in_the_perfect_film": "Ga at 2.00 Å (5 O), In at 2.15 Å (4 O), In at 2.24 Å (6 O), In at 2.40 Å (6 O)", "moved_from_there_Å": 0.06, "spin_in_s,_p_and_d": {"r²SCAN": "0.006 0.062 0.000", "LAK": "0.006 0.066 0.000", "HSE06": "0.007 0.061 0.000"}, "isotropic_coupling_MHz": {"r²SCAN": -53.3, "LAK": -55.7, "HSE06": -55.0}, "principal_values_MHz": {"r²SCAN": [-41.2, -41.4, -77.2], "LAK": [-43.9, -44.1, -79.1], "HSE06": [-42.8, -43.0, -79.3]}}, {"nucleus": "¹⁷O of atom 86", "neighbours_(and_how_many_O_each_metal_has)": "Ga at 1.87 Å (4 O), Zn at 2.10 Å (4 O), In at 2.26 Å (5 O), In at 2.30 Å (4 O)", "from_the_defect_Å": 2.08, "in_the_perfect_film": "Ga at 1.93 Å (5 O), Zn at 2.00 Å (4 O), In at 2.10 Å (5 O)", "moved_from_there_Å": 0.84, "spin_in_s,_p_and_d": {"r²SCAN": "0.007 0.054 0.000", "LAK": "0.007 0.059 0.000", "HSE06": "0.008 0.054 0.000"}, "isotropic_coupling_MHz": {"r²SCAN": -67.7, "LAK": -69.4, "HSE06": -71.6}, "principal_values_MHz": {"r²SCAN": [-56.7, -57.0, -89.4], "LAK": [-58.6, -58.8, -90.9], "HSE06": [-60.2, -60.3, -94.2]}}, {"nucleus": "¹¹⁵In of atom 10", "neighbours": "O at 2.10, 2.12, 2.12, 2.23, 2.28 and 2.46 Å; nearest metal Ga at 2.93 Å", "from_the_defect_Å": 5.3, "in_the_perfect_film": "O at 2.10, 2.12, 2.15, 2.21, 2.24 and 2.50 Å; nearest metal Ga at 2.91 Å", "moved_from_there_Å": 0.1, "spin_in_s,_p_and_d": {"r²SCAN": "0.003 0.001 0.001", "LAK": "0.003 0.001 0.001", "HSE06": "0.003 0.001 0.001"}, "isotropic_coupling_MHz": {"r²SCAN": 94.0, "LAK": 73.9, "HSE06": 81.3}, "principal_values_MHz": {"r²SCAN": [91.6, 91.8, 98.4], "LAK": [71.3, 71.5, 78.8], "HSE06": [79.0, 79.0, 86.0]}}, {"nucleus": "¹¹⁵In of atom 17", "neighbours": "O at 2.11, 2.11, 2.19, 2.21, 2.23 and 2.59 Å; nearest metal Zn at 2.94 Å", "from_the_defect_Å": 4.19, "in_the_perfect_film": "O at 2.14, 2.15, 2.20, 2.23, 2.24 and 2.29 Å; nearest metal Zn at 2.97 Å", "moved_from_there_Å": 0.19, "spin_in_s,_p_and_d": {"r²SCAN": "0.002 0.000 0.000", "LAK": "0.001 0.000 0.000", "HSE06": "0.001 0.000 0.000"}, "isotropic_coupling_MHz": {"r²SCAN": 47.8, "LAK": 34.0, "HSE06": 41.2}, "principal_values_MHz": {"r²SCAN": [47.1, 47.4, 48.8], "LAK": [33.4, 33.7, 35.0], "HSE06": [40.6, 40.8, 42.3]}}], "ESR_pattern's_standard_deviation_mT": {"whole": {"r²SCAN": 269.0, "LAK": 267.2, "HSE06": 287.6}, "without_the_nucleus_that_adds_most": {"r²SCAN": 82.2, "LAK": 77.7, "HSE06": 85.4}}, "run_times": ["r²SCAN single point with spin, and hyperfine couplings, in VASP (160 atoms): 2,617 s on 16 vCPUs (Intel Xeon).", "LAK single point with spin, and hyperfine couplings, in VASP (160 atoms): 2,836 s on 16 vCPUs (AMD EPYC).", "HSE06 single point with spin, and hyperfine couplings, in VASP (160 atoms): 3,370 s on 32 vCPUs (AMD EPYC)."]}